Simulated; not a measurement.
{"formula": "Ca3Cu2Zn2As4", "space_group": "P-3m1", "property": "phonon spectrum", "method": {"name": "harmonic phonons by finite displacements in r²SCAN", "program": "The DFT code for the forces and phonopy 4.13 for the interpolation, with our own scripts for the force constants and sums", "known_error": "In our tests of r²SCAN on insulators without moments, the highest optical frequency at Γ, without any longitudinal shift, was typically 1.3% from the measured one (91 crystals) and the entropy at 298 K 1.2% (62), with nine in ten within about 6 and 4%, but one soft polar mode was 30% too low."}, "notes": ["The force constants are from frozen waves at 4 distinct wavevectors, on a superlattice that is at least 8 Å across. The softest waves were calculated again with more k-points.", "On a superlattice under 10 Å across the displacements may be off by 5% or more, since it has few of the long waves on which they rest.", "The sums over the modes are given whether or not the crystal survives to each temperature, and leave out anharmonicity and thermal expansion.", "An instability between the calculated wavevectors could be missed, as could a weak one to a uniform strain.", "The Debye temperature is that of a Debye spectrum with the same mean frequency, and can lie far from the usual one, which rests on the sound waves.", "The dispersion's lines are in the reciprocal axes of the conventional cell, and run from Γ up to the wave that doubles the primitive cell. A point with * is interpolated, which is least sure for the lowest branches, and can make a real mode imaginary. On a superlattice under 10 Å across, a low mode with * can be off by half or more, as one was in our test of HfVGe. Without the LO–TO splitting, its longitudinal modes may be too low at ζ = 0, and any interpolated point is less sure."], "caution": "Some of these results are doubtful; see the notes after them.", "values": {"has_imaginary_modes": false, "highest_frequency_cm-1": 250, "optical_frequencies_at_gamma_cm-1": [47, 47, 58, 58, 77, 77, 81, 90, 111, 122, 126, 147, 147, 154, 154, 160, 160, 170, 172, 194, 194, 203, 203, 212, 226, 226, 226, 226, 244, 247], "frequencies_at_zone_boundary_cm-1": {"A": [26, 26, 30, 30, 47, 50, 65, 65, 75, 75, 99, 113, 124, 129, 147, 147, 153, 153, 160, 160, 169, 194, 194, 203, 203, 207, 226, 226, 227, 227, 237, 237, 250], "L": [69, 73, 89, 91, 95, 96, 97, 101, 108, 109, 117, 127, 144, 149, 150, 152, 154, 156, 165, 168, 183, 184, 196, 197, 204, 204, 205, 209, 219, 223, 230, 235, 240], "M": [69, 75, 86, 89, 95, 96, 99, 102, 107, 110, 118, 126, 145, 146, 151, 151, 154, 156, 164, 166, 183, 189, 191, 197, 202, 205, 205, 214, 215, 223, 231, 235, 240]}, "dispersion_cm-1": {"(ζ, 0, 0)": {"ζ = 0": [0, 0, 0, 47, 47, 58, 58, 77, 77, 81, 90, 111, 122, 126, 147, 147, 154, 154, 160, 160, 170, 172, 194, 194, 203, 203, 212, 226, 226, 226, 226, 244, 247], "ζ = 1/4*": [57, 58, 73, 73, 78, 79, 86, 98, 107, 111, 115, 121, 126, 127, 146, 149, 151, 154, 162, 167, 170, 180, 196, 197, 203, 204, 205, 216, 218, 231, 231, 233, 234], "ζ = 1/2": [69, 75, 86, 89, 95, 96, 99, 102, 107, 110, 118, 126, 145, 146, 151, 151, 154, 156, 164, 166, 183, 189, 191, 197, 202, 205, 205, 214, 215, 223, 231, 235, 240]}, "(ζ, ζ, 0)": {"ζ = 0": [0, 0, 0, 47, 47, 58, 58, 77, 77, 81, 90, 111, 122, 126, 147, 147, 154, 154, 160, 160, 170, 172, 194, 194, 203, 203, 212, 226, 226, 226, 226, 244, 247], "ζ = 1/3*": [83, 83, 95, 95, 103, 105, 105, 115, 116, 116, 116, 124, 146, 147, 148, 148, 156, 160, 160, 184, 184, 185, 185, 189, 189, 209, 210, 210, 213, 213, 214, 244, 249], "ζ = 1/2": [69, 75, 86, 89, 95, 96, 99, 102, 107, 110, 118, 126, 145, 146, 151, 151, 154, 156, 164, 166, 183, 189, 191, 197, 202, 205, 205, 214, 215, 223, 231, 235, 240]}, "(0, 0, ζ)": {"ζ = 0": [0, 0, 0, 47, 47, 58, 58, 77, 77, 81, 90, 111, 122, 126, 147, 147, 154, 154, 160, 160, 170, 172, 194, 194, 203, 203, 212, 226, 226, 226, 226, 244, 247], "ζ = 1/4*": [14, 14, 27, 41, 41, 62, 62, 67, 77, 77, 96, 112, 123, 127, 147, 147, 153, 153, 160, 160, 169, 192, 194, 194, 203, 203, 215, 226, 226, 226, 226, 247, 249], "ζ = 1/2": [26, 26, 30, 30, 47, 50, 65, 65, 75, 75, 99, 113, 124, 129, 147, 147, 153, 153, 160, 160, 169, 194, 194, 203, 203, 207, 226, 226, 227, 227, 237, 237, 250]}}, "density_of_states": {"bin_width_cm-1": 20, "percent_of_modes": [0, 0, 2, 7, 13, 12, 4, 15, 9, 12, 13, 9, 3]}, "mean_frequency_cm-1": 153, "mean_frequency_by_element_cm-1": {"Ca": 168, "Cu": 143, "Zn": 132, "As": 158}, "debye_temperature_of_the_mean_frequency_K": 294, "widest_gap_cm-1": 0, "zero_point_energy_meV_per_atom": 28.5, "vibrational_free_energy_meV_per_atom": {"50 K": 28, "100 K": 24, "200 K": 4, "298 K": -27, "600 K": -166, "1000 K": -410}, "vibrational_entropy_J_per_K_mol_atoms": {"50 K": 3.4, "100 K": 11.9, "200 K": 25.7, "298 K": 35.0, "600 K": 51.9, "1000 K": 64.6}, "isochoric_heat_capacity_J_per_K_mol_atoms": {"50 K": 7.6, "100 K": 16.8, "200 K": 22.4, "298 K": 23.7, "600 K": 24.6, "1000 K": 24.8}, "isochoric_specific_heat_at_298_K_J_per_g_K": 0.385, "mean_on_site_force_constant_N_per_m": {"Ca": 70, "Cu": 88, "Zn": 77, "As": 125}, "rms_displacement_along_one_axis_at_298_K_Å": {"Ca": 0.095, "Cu": 0.097, "Zn": 0.105, "As": 0.087}, "rms_displacement_along_one_axis_at_0_K_Å": {"Ca": 0.052, "Cu": 0.047, "Zn": 0.048, "As": 0.042}, "rms_displacement_by_axis_at_298_K_Å": {"Ca": {"c": 0.093, "perpendicular to c": 0.096}, "Cu": {"c": 0.113, "perpendicular to c": 0.088}, "Zn": {"c": 0.111, "perpendicular to c": 0.102}, "As": {"c": 0.097, "perpendicular to c": 0.082}}}, "structure": {"cell": {"a": 4.155, "c": 14.911}, "sites": [["Ca", "1a", 0, 0, 0], ["Ca", "2c", 0, 0, 0.2661], ["Cu", "2d", "1/3", "2/3", 0.1347], ["Zn", "2d", "1/3", "2/3", 0.5616], ["As", "2d", "1/3", "2/3", 0.3876], ["As", "2d", "1/3", "2/3", 0.8669]], "relaxed_in": "r²SCAN", "starting_structure": "a calculated one from the Open Quantum Materials Database"}, "ground_state": {"method": "r²SCAN", "program": "dft", "energy_above_hull_meV_per_atom": 0, "magnetic_order": "none"}, "notes_on_the_results": {"notes": ["With so small a gap the electrons are smeared by 0.15 eV, as a metal's are, which can put some of them across it.", "The band gap in r²SCAN is too small for Born charges, so the LO–TO splitting is left out near Γ, and the top of each band of modes may be too low. So may the highest frequency, and any gap between the bands may be too wide or not be real.", "The zone's boundary is listed only where a wave doubles the cell. The softest mode there has 44% of its kinetic energy on As, 27% on Cu and 20% on Ca, and moves the atoms mostly perpendicular to c.", "The spectrum has no gap wider than 6 cm⁻¹.", "The remaining notes are on the crystal's structure and ground state.", "In r²SCAN, a gap as narrow as this crystal's is often half the real one, or less."]}, "run_times": {"this_property": ["r²SCAN single point (11 atoms, 432 k-points): 28 s on 4 vCPUs (AMD EPYC).", "r²SCAN single point, 49 runs: from 14 s (11 atoms, 768 k-points) to 2.2 min (22 atoms, 216 k-points) on 16 vCPUs (AMD EPYC), summing to 57 min.", "phonopy, phonon spectrum and thermal properties from given force constants (11 atoms): 2 s on 4 vCPUs (AMD EPYC).", "phonopy, phonon density of states from given force constants (11 atoms): 1 s on 4 vCPUs (AMD EPYC).", "phonopy, phonon dispersion from given force constants (11 atoms): 1 s on 4 vCPUs (AMD EPYC).", "Together these used 15 vCPU-hours."]}}